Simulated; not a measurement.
{"guest": "F", "face": "PtSi(011)", "about": "F in place of Si, from the face inwards. That bears on whether it gathers at the face of a growing film of PtSi, or is buried in it. The face was cut from the crystal with a = 5.66, b = 3.63, c = 5.97 Å, with Si outermost.", "method": "Plane-wave PAW DFT in VASP 6.6.1, with its usual datasets at 450 eV. rev-vdW-DF2 made the structures, from the proposals of the learned potential PET-MAD. RPBE, BEEF-vdW and r²SCAN+rVV10 are single points on those, with all lengths scaled to each one's own lattice. The face is an ideal one, in a small cell with no other defect, and energies are electronic unless they say otherwise. The slab is Pt32Si32, 11.3 Å thick with its lowest 20 atoms held, in a cell of 0.79 nm² by 24.9 Å. Its k-mesh is 3×3 for structures and 4×4 shifted for energies, which are extrapolated from a Gaussian smearing of 0.2 eV, and have a dipole correction. The slab's runs have no spin, and each state was tested for a magnet from one start in rev-vdW-DF2. As the clean slab relaxed, an atom moved by 0.34 Å from the ideal cut. Against rev-vdW-DF2's, lengths are +0.7% in RPBE, +0.5% in BEEF-vdW, -0.5% in r²SCAN+rVV10. The guest is counted from HF less ½ H2, in the gas, and the atom that it replaces from solid Si, which needn't be in equilibrium with this compound.", "search": "One Si atom was replaced in each of 4 of its planes. At each site, PET-MAD relaxed 32 starts up to 1.5 Å off the site, and DFT the lowest one or two that stayed within 2.4 Å of it and left the other atoms on theirs. Any structure in which whole planes of the film had slid was set aside, even if lower, since these values are for the unfaulted film. The guest may be lower between the atoms, on top of the face, or where a neighbour has filled the site, none of which is sought here, and nor is any barrier.", "known_errors": ["Our check against measurements, mostly quoted ones, had only lone atoms in pure metals, with no halogen and only two on a lattice site. It added the interstitials' zero-point energies. For the deepest H's energy against the enthalpy of solution in the bulk, in 14 cases (H), rev-vdW-DF2 was off by a mean 0.11 eV (24% of their mean size), and by 21% in the changes between them, which met our mark. The first figure is 42% in RPBE, 52% in BEEF-vdW and 23% in r²SCAN+rVV10. For the face's state against the deepest, beside the enthalpy of segregation, in 15 cases (C, S, Si and H), rev-vdW-DF2 was off by a mean 0.29 eV (23% of their mean size), and by 56% in the changes between them, which missed our mark. The first figure is 25% in RPBE, 25% in BEEF-vdW and 30% in r²SCAN+rVV10. Those on a lattice site were off by 0.70 eV (50%) and 0.75 eV (79%), against measurements that we had marked beforehand as weak.", "In random samples, the differences between a case's states and tops moved by a mean 0.01 eV (1% of their mean size) and at most 0.10 eV, in 174 cases, with two more k-points each way in rev-vdW-DF2. Lone atoms' formation energies then moved by a mean 0.01 eV (1% of their mean size) and at most 0.14 eV, in 171 cases. The Bader charges' grid wasn't tested.", "Our DFT code, a second code with its own datasets, differed on the energies between states and tops by a mean 0.02 eV (1% of their mean size) and at most 0.14 eV, in 122 cases, and in r²SCAN+rVV10 by a mean 0.02 eV (1% of their mean size) and at most 0.15 eV, in 122 cases. It didn't repeat the formation energies.", "On lattice sites, a larger slab moved those differences in rev-vdW-DF2 by a mean 0.11 eV (13% of their mean size) and at most 0.53 eV, in 18 cases, and the formation energies by a mean 0.09 eV (5% of their mean size) and at most 0.59 eV, in 20 cases.", "Between the atoms, a larger slab moved those differences in rev-vdW-DF2 by a mean 0.08 eV (4% of their mean size) and at most 0.37 eV, in 9 cases, and the formation energies by a mean 0.05 eV (4% of their mean size) and at most 0.20 eV, in 9 cases.", "With three times the starts, on the same potential, 1 of 119 states and 1 of 15 tops were new or over 0.05 eV lower."], "sites": [{"site_under_the_outermost_atoms_Å": 0.0, "the_guest_lies": "beside or over the vacancy, rather than in it", "formation_energy_eV": {"rev-vdW-DF2": 0.95, "RPBE": 1.02, "BEEF-vdW": 0.72, "r²SCAN+rVV10": 0.78, "range": "0.30 eV, 35% of their mean size", "signs": "agree"}, "energy_over_that_at_5.1_Å_eV": {"rev-vdW-DF2": -1.46, "RPBE": -1.56, "BEEF-vdW": -1.41, "r²SCAN+rVV10": -1.47, "range": "0.15 eV, 10% of their mean size", "signs": "agree"}, "in_rev-vdW-DF2": {"move_off_the_site_Å": 1.79, "height_over_the_clean_face's_outermost_atoms_Å": 0.66, "nearest_neighbours_Å": {"Pt": [2.14, 2.4]}, "bader_charge_e": -0.63, "largest_move_of_a_film_atom_Å": 0.29, "it_and_its_neighbours_Å": "F 0.00 0.00 0.66; Pt 1.05 -0.98 -0.92; Pt -1.26 0.97 -1.14"}}, {"site_under_the_outermost_atoms_Å": 1.9, "the_guest_lies": "in the site", "formation_energy_eV": {"rev-vdW-DF2": 2.96, "RPBE": 3.16, "BEEF-vdW": 2.7, "r²SCAN+rVV10": 2.9, "range": "0.46 eV, 16% of their mean size", "signs": "agree"}, "energy_over_that_at_5.1_Å_eV": {"rev-vdW-DF2": 0.55, "RPBE": 0.58, "BEEF-vdW": 0.58, "r²SCAN+rVV10": 0.65, "range": "0.10 eV, 17% of their mean size", "signs": "agree"}, "in_rev-vdW-DF2": {"move_off_the_site_Å": 0.76, "height_over_the_clean_face's_outermost_atoms_Å": -2.13, "nearest_neighbours_Å": {"Pt": [2.29, 2.39, 2.42]}, "bader_charge_e": -0.68, "largest_move_of_a_film_atom_Å": 0.53, "it_and_its_neighbours_Å": "F 0.00 0.00 -2.13; Pt 0.68 0.96 -4.10; Pt -0.47 1.89 -0.74; Pt 2.06 -0.29 -0.90"}}, {"site_under_the_outermost_atoms_Å": 3.1, "the_guest_lies": "in the site", "formation_energy_eV": {"rev-vdW-DF2": 2.42, "RPBE": 2.57, "BEEF-vdW": 2.14, "r²SCAN+rVV10": 2.21, "range": "0.43 eV, 18% of their mean size", "signs": "agree"}, "energy_over_that_at_5.1_Å_eV": {"rev-vdW-DF2": 0.01, "RPBE": 0.0, "BEEF-vdW": 0.02, "r²SCAN+rVV10": -0.04, "range": "0.06 eV, of values near zero", "signs": "too near zero to tell"}, "in_rev-vdW-DF2": {"move_off_the_site_Å": 0.61, "height_over_the_clean_face's_outermost_atoms_Å": -3.26, "nearest_neighbours_Å": {"Pt": [2.25, 2.27]}, "bader_charge_e": -0.68, "largest_move_of_a_film_atom_Å": 0.37, "it_and_its_neighbours_Å": "F 0.00 0.00 -3.26; Pt -0.46 1.96 -4.27; Pt 2.13 -0.16 -4.02"}}, {"site_under_the_outermost_atoms_Å": 5.1, "the_guest_lies": "in the site", "formation_energy_eV": {"rev-vdW-DF2": 2.41, "RPBE": 2.58, "BEEF-vdW": 2.12, "r²SCAN+rVV10": 2.25, "range": "0.46 eV, 20% of their mean size", "signs": "agree"}, "in_rev-vdW-DF2": {"move_off_the_site_Å": 0.58, "height_over_the_clean_face's_outermost_atoms_Å": -5.13, "nearest_neighbours_Å": {"Pt": [2.36, 2.39, 2.44, 2.81, 2.85, 2.86]}, "bader_charge_e": -0.69, "largest_move_of_a_film_atom_Å": 0.4, "it_and_its_neighbours_Å": "F 0.00 0.00 -5.13; Pt -2.00 0.07 -3.87; Pt -0.97 -0.84 -7.14; Pt 0.53 -2.03 -3.89; Pt 1.29 1.09 -7.37; Pt -0.51 2.55 -3.95; Pt 2.70 -0.06 -4.20"}}], "doubts": ["Some of these results are doubtful; see the notes after them."], "notes_on_the_results": {"doubts": ["The state at 0.0 Å isn't the lowest that was found. A structure with the guest over 2.4 Å from the site lies 2.16 eV lower, in rev-vdW-DF2 on the structures' mesh, and such structures weren't sought for themselves.", "The state at 1.9 Å isn't the lowest that was found. A structure with one of the film's atoms moved by over 1.5 Å lies 3.61 eV lower, in rev-vdW-DF2 on the structures' mesh, and such structures weren't sought for themselves."]}, "run_times": ["rev-vdW-DF2 single points on a crystal at several volumes in VASP, 2 runs (2 to 8 atoms): 395 to 790 s each on 16 vCPUs (AMD EPYC).", "RPBE single points on a crystal at several volumes in VASP, 2 runs (2 to 8 atoms): 23 to 208 s each on 16 vCPUs (AMD EPYC).", "BEEF-vdW single points on a crystal at several volumes in VASP, 2 runs (2 to 8 atoms): 395 to 862 s each on 16 vCPUs (AMD EPYC).", "r²SCAN+rVV10 single points on a crystal at several volumes in VASP, 2 runs (2 to 8 atoms): 367 to 845 s each on 16 vCPUs (AMD EPYC).", "a search with the learned potential PET-MAD, 5 runs (64 atoms): 43 to 94 s each on 16 vCPUs (AMD EPYC, Intel Xeon).", "rev-vdW-DF2 relaxation of a slab in VASP, with the learned potential PET-MAD choosing the steps, 10 runs (64 atoms): 741 to 1,103 s each on 16 vCPUs (AMD EPYC, Intel Xeon).", "rev-vdW-DF2 single point on a slab in VASP, with Bader's charges by critic2, 5 runs (64 atoms): 338 to 679 s each on 16 vCPUs (AMD EPYC, Intel Xeon).", "RPBE, BEEF-vdW and r²SCAN+rVV10 single points on a slab in VASP, 5 runs (64 atoms): 1,931 to 3,077 s each on 16 vCPUs (AMD EPYC, Intel Xeon).", "rev-vdW-DF2 test for spin in VASP, 5 runs (64 atoms): 1,245 to 8,628 s each on 16 vCPUs (AMD EPYC, Intel Xeon).", "rev-vdW-DF2 relaxation of a molecule, and its single points in four functionals, in VASP, 2 runs (2 atoms): 132 to 278 s each on 16 vCPUs (AMD EPYC, Intel Xeon)."]}